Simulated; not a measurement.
{"series": "OH on the dangling bonds in a stack of SiO₂ on strained Si₀.₇₅Ge₀.₂₅(110)", "what_changes": "the site", "about": "These values are gathered from the members' own records, and the series may have further members that aren't given here. A pair of members is compared in the methods that have both. The methods disagree on it if two put it in opposite orders, each by more than any stated margin, and it's otherwise too close to tell if one is within that margin. Signs are counted likewise. A percentage is null where the mean size is within the margin. Agreement between methods doesn't show that they're right.", "quantities": [{"quantity": "the binding energy against the free atoms or radicals, in eV, with the Fermi level at mid-gap in Si₀.₇₅Ge₀.₂₅", "methods_and_checks": ["Plane-wave PAW DFT, with waves that fade out about a cutoff of 510 eV and end at 561, the one k-point (¼, ¼, ¼) and 0.01 eV of Gaussian smearing. The meta-GGA r²SCAN and the screened hybrid HSE06 each relaxed all the atoms, at a fixed lattice. The learned potential PET-MAD proposed the forms. Each defect is in its lowest held charge, and a group such as OH is whole unless a note says otherwise. A layer's band edges are calculated apart, in the same functional on a k-mesh, and lined up by the potential at its inner atoms. They are the bulk material's, and lack a thin layer's confinement, though a monolayer's are those of the lone sheet. A crystal's have r²SCAN's shift from spin–orbit coupling, which nothing else has, and a glass's lie in the tails of its bands. Against 10 measured activation energies of H₂'s reaction with dangling bonds and of the H's loss, with zero-point terms, HSE06 was 0.35 eV off on average (16% of their size). That missed our marks, but beat predicting no change between like cases. The others' mean misses were: HISS 0.36 eV (17%), r²SCAN 0.39 eV (18%). At the Si and Ge of a channel, its barriers counted from H₂ in the gas were on average 0.33 eV too low (21%), and its energies to free an H atom 0.48 eV too high (18%). Some of the measured barriers count from H₂ dissolved in the oxide, which could move that first error by 0.1 eV (6%) either way. Those are all in Si, SiGe, SiC or SiO₂, and no other material's, passivant's or step's energy was checked. r²SCAN's anharmonic X–H stretches were on average 2.6% from 12 measured ones, some of them on free surfaces. That failed our check, as it did no better between like cases than predicting no change. Against 10 measured levels of dangling bonds at Si and SiC under SiO₂, HSE06 was 0.58 eV off on average (28% of the gap). That failed our check, as it did no better between like cases than predicting no change. On Si its +1/0 levels were on average 0.31 eV too low (28%), and its 0/−1 levels 0.13 eV too high (12%). On SiC those of a C adatom over a second-layer C, which may not be the measured centre, were 2.01 eV too high (62%). Against 46 measured levels of main-group defects in bulk crystals, placed in the middle of such stacks' channels, HSE06 gave a value for 43, and was 0.13 eV off on average (7% of the gap). That missed our marks, but beat predicting no change between like cases. Against 24 measured levels of transition metals placed likewise, HSE06 was 0.18 eV off on average (13% of the gap). That passed our check. Against 9 measured levels in insulators, which are less surely assigned, HSE06 gave a value for 7, and was 0.54 eV off on average (8% of the insulator's calculated gap), mostly too low. That missed our marks, but beat predicting no change between like cases. Against 36 measured valence offsets at insulators, HSE06 was 0.73 eV off on average (36% of their size), mostly too low. That missed our marks, but beat predicting no change between like cases. HSE06's isotropic hyperfine couplings were a median of 22% from 9 measured ones. That missed our marks, but beat predicting no change between like cases."], "members": [{"member": "a dangling bond on Si, backed by three O, at H127, 4.3 Å into the amorphous SiO₂ from interface 2, strained Si₀.₇₅Ge₀.₂₅(110) under SiO₂", "note": "At mid-gap HSE06 has the charge +1 when bare, and 0 with the passivant. The stack was built round an H atom at this site, so a larger passivant may have less room than one that was there as the insulator grew. Bare: In r²SCAN the search found a lower electronic state for charge −1, whose energy is given without a relaxation of its own.", "HSE06": 5.82, "HISS": 5.87, "r²SCAN": 6.0}, {"member": "a dangling bond on Si, backed by three Si (a centre of the Pb family), at H121, 1.0 Å into the Si₀.₇₅Ge₀.₂₅ from interface 1, strained Si₀.₇₅Ge₀.₂₅(110) under SiO₂", "note": "The stack was built round an H atom at this site, so a larger passivant may have less room than one that was there as the insulator grew.", "HSE06": 4.57, "HISS": 4.64, "r²SCAN": 4.66}, {"member": "a dangling bond on Si, backed by three Si (a centre of the Pb family), at H124, 0.8 Å into the Si₀.₇₅Ge₀.₂₅ from interface 2, strained Si₀.₇₅Ge₀.₂₅(110) under SiO₂", "note": "The stack was built round an H atom at this site, so a larger passivant may have less room than one that was there as the insulator grew.", "HSE06": 4.28, "HISS": 4.39, "r²SCAN": 4.39}, {"member": "a dangling bond on Si, backed by two O and one Si, at H123, 1.4 Å into the amorphous SiO₂ from interface 1, strained Si₀.₇₅Ge₀.₂₅(110) under SiO₂", "note": "The stack was built round an H atom at this site, so a larger passivant may have less room than one that was there as the insulator grew.", "HSE06": 5.37, "HISS": 5.52, "r²SCAN": 5.5}], "agreement": {"margin": 0.05, "all methods": {"on_each_member's_sign": {"agree": 4, "disagree": 0}, "on_each_pair's_order": {"agree": 6, "disagree": 0}}, "HISS against HSE06": {"on_each_member's_sign": {"agree": 4, "disagree": 0}, "on_each_pair's_order": {"agree": 6, "disagree": 0}, "mean_difference": 0.095, "mean_absolute_difference_as_percent_of_the_mean_size": 1.9, "mean_absolute_difference_in_changes_between_members_as_percent_of_their_mean_size": 6.3}, "r²SCAN against HSE06": {"on_each_member's_sign": {"agree": 4, "disagree": 0}, "on_each_pair's_order": {"agree": 6, "disagree": 0}, "mean_difference": 0.127, "mean_absolute_difference_as_percent_of_the_mean_size": 2.5, "mean_absolute_difference_in_changes_between_members_as_percent_of_their_mean_size": 5.4}}}, {"quantity": "the energy that passivation takes up, in eV, with atoms exchanged with their elements and the Fermi level at mid-gap in Si₀.₇₅Ge₀.₂₅", "methods_and_checks": ["Plane-wave PAW DFT, with waves that fade out about a cutoff of 510 eV and end at 561, the one k-point (¼, ¼, ¼) and 0.01 eV of Gaussian smearing. The meta-GGA r²SCAN and the screened hybrid HSE06 each relaxed all the atoms, at a fixed lattice. The learned potential PET-MAD proposed the forms. Each defect is in its lowest held charge, and a group such as OH is whole unless a note says otherwise. A layer's band edges are calculated apart, in the same functional on a k-mesh, and lined up by the potential at its inner atoms. They are the bulk material's, and lack a thin layer's confinement, though a monolayer's are those of the lone sheet. A crystal's have r²SCAN's shift from spin–orbit coupling, which nothing else has, and a glass's lie in the tails of its bands. Against 10 measured activation energies of H₂'s reaction with dangling bonds and of the H's loss, with zero-point terms, HSE06 was 0.35 eV off on average (16% of their size). That missed our marks, but beat predicting no change between like cases. The others' mean misses were: HISS 0.36 eV (17%), r²SCAN 0.39 eV (18%). At the Si and Ge of a channel, its barriers counted from H₂ in the gas were on average 0.33 eV too low (21%), and its energies to free an H atom 0.48 eV too high (18%). Some of the measured barriers count from H₂ dissolved in the oxide, which could move that first error by 0.1 eV (6%) either way. Those are all in Si, SiGe, SiC or SiO₂, and no other material's, passivant's or step's energy was checked. r²SCAN's anharmonic X–H stretches were on average 2.6% from 12 measured ones, some of them on free surfaces. That failed our check, as it did no better between like cases than predicting no change. Against 10 measured levels of dangling bonds at Si and SiC under SiO₂, HSE06 was 0.58 eV off on average (28% of the gap). That failed our check, as it did no better between like cases than predicting no change. On Si its +1/0 levels were on average 0.31 eV too low (28%), and its 0/−1 levels 0.13 eV too high (12%). On SiC those of a C adatom over a second-layer C, which may not be the measured centre, were 2.01 eV too high (62%). Against 46 measured levels of main-group defects in bulk crystals, placed in the middle of such stacks' channels, HSE06 gave a value for 43, and was 0.13 eV off on average (7% of the gap). That missed our marks, but beat predicting no change between like cases. Against 24 measured levels of transition metals placed likewise, HSE06 was 0.18 eV off on average (13% of the gap). That passed our check. Against 9 measured levels in insulators, which are less surely assigned, HSE06 gave a value for 7, and was 0.54 eV off on average (8% of the insulator's calculated gap), mostly too low. That missed our marks, but beat predicting no change between like cases. Against 36 measured valence offsets at insulators, HSE06 was 0.73 eV off on average (36% of their size), mostly too low. That missed our marks, but beat predicting no change between like cases. HSE06's isotropic hyperfine couplings were a median of 22% from 9 measured ones. That missed our marks, but beat predicting no change between like cases."], "members": [{"member": "a dangling bond on Si, backed by three O, at H127, 4.3 Å into the amorphous SiO₂ from interface 2, strained Si₀.₇₅Ge₀.₂₅(110) under SiO₂", "note": "At mid-gap HSE06 has the charge +1 when bare, and 0 with the passivant. The stack was built round an H atom at this site, so a larger passivant may have less room than one that was there as the insulator grew. Bare: In r²SCAN the search found a lower electronic state for charge −1, whose energy is given without a relaxation of its own.", "HSE06": -5.43, "HISS": -5.65, "r²SCAN": -5.55}, {"member": "a dangling bond on Si, backed by three Si (a centre of the Pb family), at H121, 1.0 Å into the Si₀.₇₅Ge₀.₂₅ from interface 1, strained Si₀.₇₅Ge₀.₂₅(110) under SiO₂", "note": "The stack was built round an H atom at this site, so a larger passivant may have less room than one that was there as the insulator grew.", "HSE06": -4.18, "HISS": -4.42, "r²SCAN": -4.21}, {"member": "a dangling bond on Si, backed by three Si (a centre of the Pb family), at H124, 0.8 Å into the Si₀.₇₅Ge₀.₂₅ from interface 2, strained Si₀.₇₅Ge₀.₂₅(110) under SiO₂", "note": "The stack was built round an H atom at this site, so a larger passivant may have less room than one that was there as the insulator grew.", "HSE06": -3.89, "HISS": -4.17, "r²SCAN": -3.94}, {"member": "a dangling bond on Si, backed by two O and one Si, at H123, 1.4 Å into the amorphous SiO₂ from interface 1, strained Si₀.₇₅Ge₀.₂₅(110) under SiO₂", "note": "The stack was built round an H atom at this site, so a larger passivant may have less room than one that was there as the insulator grew.", "HSE06": -4.98, "HISS": -5.29, "r²SCAN": -5.05}], "agreement": {"margin": 0.05, "all methods": {"on_each_member's_sign": {"agree": 4, "disagree": 0}, "on_each_pair's_order": {"agree": 6, "disagree": 0}}, "HISS against HSE06": {"on_each_member's_sign": {"agree": 4, "disagree": 0}, "on_each_pair's_order": {"agree": 6, "disagree": 0}, "mean_difference": -0.263, "mean_absolute_difference_as_percent_of_the_mean_size": 5.7, "mean_absolute_difference_in_changes_between_members_as_percent_of_their_mean_size": 5.7}, "r²SCAN against HSE06": {"on_each_member's_sign": {"agree": 4, "disagree": 0}, "on_each_pair's_order": {"agree": 6, "disagree": 0}, "mean_difference": -0.0675, "mean_absolute_difference_as_percent_of_the_mean_size": 1.5, "mean_absolute_difference_in_changes_between_members_as_percent_of_their_mean_size": 5.4}}}]}